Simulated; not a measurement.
{"formula": "WRu3", "space_group": "P6_3/mmc", "property": "electric field gradients and quadrupole couplings", "method": {"name": "r²SCAN", "program": "dft", "known_error": "In our tests on 74 crystals, 83 quadrupole couplings of various elements lay typically 10% from the measured ones, and within 25% four times in five, though small ones can be far off."}, "notes": ["The gradients are for atoms at rest. Vzz is the tensor's principal value of largest size. A coupling is the size of eQVzz/h, for the isotope's tabulated quadrupole moment Q (Stone, IAEA, INDC(NDS)-0833, 2021).", "Spin–orbit coupling is left out, which can move the gradients at and beside W. In our tests it moved some heavy elements' by next to nothing, and Bi's in Bi₂Se₃ by over half.", "We haven't compared a gradient at W with measurement, so the known error doesn't cover it."], "caution": "Some of these results are doubtful; see the notes after them.", "values": {"sites": {"W": {"Vzz_1e21_V_per_m2": -7.41, "asymmetry": 0.0}, "Ru": {"Vzz_1e21_V_per_m2": -2.33, "asymmetry": 0.41, "Vzz_axis": "along c", "isotope": "101Ru", "quadrupole_coupling_size_MHz": 25.9, "highest_NQR_line_MHz": 7.53}}}, "structure": {"cell": {"a": 5.468, "c": 4.338}, "sites": [["W", "2c", "1/3", "2/3", 0.25], ["Ru", "6h", 0.8333, 0.6666, 0.25]], "relaxed_in": "r²SCAN", "starting_structure": "a calculated one from the Materials Project"}, "ground_state": {"method": "r²SCAN", "program": "dft", "energy_above_hull_meV_per_atom": 0, "magnetic_order": "none"}, "notes_on_the_results": {"notes": ["By Löwdin's projections, Ru's d orbitals hold 7.24 electrons, and dxy + dx²−y² − (dxz + dyz)/2 − dz² is +0.01, with z along the axis of Vzz. These counts move charge from anions to cations, so they compare only between sites with like neighbours, and to about 0.03 electron. A positive imbalance makes Vzz more positive, but uneven p orbitals, which aren't counted, often outweigh it.", "At W, a coarser mesh of k-points may change the gradient by up to a quarter, or by 0.04 × 10²¹ V/m² where it is small."]}, "run_times": {"this_property": ["r²SCAN single point with electric field gradients (8 atoms, 4,275 k-points): 10 s on 16 vCPUs (AMD EPYC).", "r²SCAN single point with electric field gradients (8 atoms, 2,160 k-points): 17 s on 4 vCPUs (AMD EPYC).", "r²SCAN single point (8 atoms, 972 k-points): 12 s on 4 vCPUs (AMD EPYC).", "Together these used 4.6 vCPU-minutes."]}}